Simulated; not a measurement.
{"formula": "NaTeF5", "space_group": "Pnma", "property": "dielectric response", "method": {"name": "r²SCAN perturbation theory, at 0 K", "program": "dft", "known_error": "In our tests against measurements, in r²SCAN, electronic permittivities of main-group and closed-shell compounds were typically 4% too high (65 crystals)."}, "notes": ["The indices and the reflectance, at normal incidence, hold well below the gap and above the vibrations, and the polarisability is by Clausius and Mossotti's relation. A single permittivity is a mean over directions, and the single index and the reflectance follow from the mean electronic permittivity. The principal indices are listed lowest first, and the birefringence is their spread.", "Tensors have x along a and y in the plane of a and b, and a Born tensor is that of the atom at its site's listed position, with a row for each direction of the field. An element's sites are numbered in the structure's order.", "The listed frequencies are harmonic, at Γ and transverse, with each degenerate set given once. Stability away from Γ wasn't calculated.", "The values leave out spin–orbit coupling.", "The remaining notes are on the crystal's structure and ground state.", "The gap of a halide in r²SCAN is typically 25 to 35% too narrow, by our tests.", "With spin–orbit coupling a gap in r²SCAN is usually too narrow, so it needn't be nearer the real one than the gap without."], "caution": "Some of these results are doubtful; see the notes after them.", "structure": {"cell": {"a": 10.177, "b": 5.88, "c": 7.123}, "sites": [["Na", "4c", 0.0022, 0.25, 0.1802], ["Te", "4c", 0.2355, 0.25, 0.6502], ["F", "4c", 0.1928, 0.25, 0.39], ["F", "8d", 0.0991, 0.0167, 0.645], ["F", "8d", 0.1351, 0.5236, 0.0486]], "relaxed_in": "r²SCAN", "starting_structure": "a measured one from the Crystallography Open Database"}, "values": {"static_permittivity": null, "electronic_permittivity": 2.15, "ionic_permittivity": null, "refractive_index": 1.46, "principal_refractive_indices": [1.428, 1.473, 1.493], "birefringence": 0.064, "reflectance_below_the_gap": 0.036, "electronic_polarisability_Å3_per_formula_unit": 7.03, "static_permittivity_tensor": null, "electronic_permittivity_tensor": [[2.17, 0, 0], [0, 2.23, 0], [0, 0, 2.04]], "born_charges_e": [{"site": "Na", "mean": 1.19, "tensor": [[1.3, 0, -0.05], [0, 1.18, 0], [0.09, 0, 1.08]]}, {"site": "Te", "mean": 3.79, "tensor": [[3.96, 0, -0.3], [0, 4.3, 0], [-0.52, 0, 3.13]]}, {"site": "F1", "mean": -0.87, "tensor": [[-0.62, 0, -0.19], [0, -0.65, 0], [-0.2, 0, -1.33]]}, {"site": "F2", "mean": -0.99, "tensor": [[-1.18, -0.64, -0.1], [-0.75, -1.21, -0.05], [0.11, 0.13, -0.57]]}, {"site": "F3", "mean": -1.07, "tensor": [[-1.13, -0.56, -0.35], [-0.63, -1.21, -0.45], [-0.24, -0.27, -0.87]]}], "infrared_active_frequencies_cm-1": [12, 61, 65, 100, 104, 123, 130, 144, 145, 171, 181, 194, 207, 212, 213, 236, 248, 295, 316, 342, 354, 356, 426, 449, 470, 507, 528, 538, 604, 615], "permittivity_that_each_adds": null, "other_optical_frequencies_cm-1": [1, 20, 41, 44, 51, 59, 61, 62, 76, 79, 98, 101, 106, 112, 116, 124, 130, 147, 152, 162, 163, 180, 181, 183, 201, 209, 214, 236, 242, 246, 248, 257, 283, 325, 337, 344, 348, 357, 366, 435, 449, 465, 471, 507, 512, 518, 524, 525, 568, 605, 626], "highest_polar_longitudinal_frequency_cm-1": 627}, "ground_state": {"method": "r²SCAN", "program": "dft", "energy_above_hull_meV_per_atom": 0, "magnetic_order": "none"}, "notes_on_the_results": {"notes": ["The static permittivity is too unsure to count as a result. A polar vibration, at 12 cm⁻¹, is too near zero to tell whether the crystal would distort, since for such a vibration a real frequency under 29 cm⁻¹ can't be told from an imaginary one. As calculated, the static permittivity would be 5.84 along a, 5.11 along b and 4.53 along c, with a mean of 5.16. The polar vibrations' mean frequency, weighted by what each adds and taken over inverse squares, is only roughly 46 cm⁻¹.", "The lowest optical vibration's kinetic energy is 51% F and 45% Te, and the highest one's 85% F and 14% Te.", "The structure's symmetry forbids piezoelectricity."]}, "run_times": {"this_property": ["r²SCAN DFPT Γ-point phonons, permittivity and Born charges with their ground state (28 atoms, 24 k-points, further k-points of its own for the field's response): 57 s on 16 vCPUs (Intel Xeon)."]}}